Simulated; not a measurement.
{"formula": "C7H9N", "space_group": "Fdd2", "property": "lattice thermal conductivity", "of": {"temperature_K": 600}, "method": {"name": "the phonons' Boltzmann equation by relaxation times, with three-phonon and isotope scattering, and wave-like tunnelling between branches, on forces from r²SCAN+rVV10", "program": "The DFT code and phono3py 4.13, with our own scripts for the force constants", "known_error": "In our tests near 300 K, some in PBEsol, crystals that were too anharmonic for this method or had imaginary modes came out at 0.3 to 4 times the measured value."}, "notes": ["Hydrogen's zero-point motion is large, and its effect on the force constants is left out. An element's sites are numbered in the order in which the structure lists them.", "Wavevectors q are in the reciprocal axes of the conventional cell.", "The remaining notes are on the crystal's structure and ground state.", "In a crystal of molecules, the gap in r²SCAN+rVV10 was typically 35 to 45% narrower than by G₀W₀ in our tests."], "caution": "Some of these results are doubtful; see the notes after them.", "structure": {"cell": {"a": 13.557, "b": 14.45, "c": 6.193}, "sites": [["C", "8a", 0, 0, 0], ["C", "16b", 0.0206, 0.0805, 0.886], ["C", "16b", 0.0196, 0.078, 0.6609], ["C", "16b", 0.039, 0.1622, 0.5267], ["H", "8a", 0, 0, 0.1756], ["H", "16b", 0.0376, 0.1445, 0.9695], ["H", "16b", 0.0306, 0.3108, -0.0367], ["H", "16b", 0.0852, 0.1446, 0.3882], ["H", "16b", 0.0754, 0.2166, 0.6191], ["N", "8a", 0, 0, 0.552]], "relaxed_in": "r²SCAN+rVV10", "starting_structure": "a measured one from the Crystallography Open Database"}, "values": {"conductivity_W_per_m_K": null}, "ground_state": {"method": "r²SCAN+rVV10", "program": "dft", "energy_above_hull_meV_per_atom": 123, "magnetic_order": "none"}, "notes_on_the_results": {"notes": ["The conductivity isn't settled, since the fitted force constants give imaginary phonons, among them one of 19i cm⁻¹ at q = (2/3, 0, 0) (in the Brillouin zone of Fdd2), moving the atoms mostly along b, with 79% of its kinetic energy on C (23% on C2 and 23% on C4) and 12% on N, so the crystal may be unstable at 0 K in this method, though the error from the fit or the k-points can be as large in a soft mode.", "With the imaginary modes simply left out, phono3py gives 5.2 W/(m K) at 600 K, as a mean over directions, with principal values from 4.0 to 6.0. That is by relaxation times and tunnelling, and without four-phonon scattering. It may be far off, and counts as no value. In our test in DFT, five real crystals with modes of up to 110i cm⁻¹ came out at 0.3 to 1.9 times their measured conductivities.", "Its harmonic spectrum, by frozen waves, leaves it unsettled whether any mode is imaginary. The lowest came out at 19i cm⁻¹ at q = (0, 0, 2/5).", "The remaining notes are on the crystal's structure and ground state.", "Its volume ends 6% smaller than in the measured structure from which it began. The calculation leaves out thermal and zero-point expansion."]}, "run_times": {"this_property": ["Drawing of randomly displaced supercells: 5 s on 4 vCPUs (Intel Xeon).", "r²SCAN+rVV10 single point, 74 runs: from 4 s (102 atoms, 2 k-points) to 20 s (170 atoms, 4 k-points) on 16 vCPUs, summing to 12 min.", "r²SCAN DFPT permittivity and Born charges with their ground state (34 atoms, 32 k-points, further k-points of its own for the field's response): 9 s on 16 vCPUs (Intel Xeon).", "phono3py, harmonic phonons, after a fit of force constants to given forces (34 atoms, 180 q-points): 4.9 min on 16 vCPUs (AMD EPYC).", "phono3py, phonon Boltzmann transport by relaxation times with three-phonon scattering, after a fit of force constants to given forces (34 atoms, 180 q-points): 7.0 min on 16 vCPUs (AMD EPYC).", "Together these used 6.4 vCPU-hours."]}}